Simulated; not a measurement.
{"formula": "Ti3SnO8", "space_group": "P2", "property": "Pockels effect", "method": {"name": "r²SCAN perturbation theory for χ⁽²⁾, the Raman tensors, the Born charges and the vibrations at Γ, in a clamped cell at 0 K and at low optical frequency", "program": "The DFT code, with our own scripts for combining those by Veithen, Gonze and Ghosez's formula", "known_error": "In our tests on ten bulk crystals with gaps over 1.5 eV in r²SCAN, a main entry was typically 16% from the measured one and 0.6 to 1.3 times it, but three or four times off against films of AlN and GaN, and other entries were rougher."}, "notes": ["r is in Voigt's notation, with x, y and z along a, b and c. Symmetry gives the entries that aren't listed, and all change sign in the inverted crystal.", "Each largest value is over all polarisations of the light and directions of the field. The field's sense, which isn't given, is the one that makes r positive, and its parts' signs follow that.", "A field E changes the refractive index n by −n³rE/2.", "The electrons' and the ions' parts are given for the six largest entries only.", "Where a cation has a lone pair, as Pb, Bi and Sn can, r²SCAN can greatly overstate the polar distortion, as it did in PbTiO₃ and Sn₂P₂S₆.", "The values leave out spin–orbit coupling.", "The remaining notes are on the crystal's structure and ground state.", "The gap in r²SCAN is typically 20 to 30% too narrow, by our tests."], "values": {"largest_r_pm_per_V": 8.89, "largest_n3r_pm_per_V": 121, "largest_n3r_over_the_permittivity_along_the_field_pm_per_V": 3.47, "of_the_largest_r": {"light_polarised": "at θ = 54° from z and φ = 67° from x", "field": "at θ = 64° from z and φ = 33° from x", "electrons_part_pm_per_V": 0.83, "ions_part_pm_per_V": 8.07, "clamped_permittivity_along_the_field": 50.1, "vibrations_that_give_most": [{"frequency_cm-1": 135, "part_pm_per_V": 2.07, "kinetic_energy": "78% on Ti and 16% on Sn"}, {"frequency_cm-1": 254, "part_pm_per_V": 1.98, "kinetic_energy": "56% on O and 39% on Ti"}, {"frequency_cm-1": 329, "part_pm_per_V": 1.18, "kinetic_energy": "67% on O and 33% on Ti"}]}, "of_the_largest_n3r_over_the_permittivity": {"light_polarised": "at θ = 63° from z and φ = 66° from x", "field": "at θ = 77° from z and φ = 76° from x", "refractive_index": 2.365, "r_pm_per_V": 6.79, "electrons_part_pm_per_V": 0.94, "ions_part_pm_per_V": 5.85, "clamped_permittivity_along_the_field": 25.8, "vibrations_that_give_most": [{"frequency_cm-1": 329, "part_pm_per_V": 2.49, "kinetic_energy": "67% on O and 33% on Ti"}, {"frequency_cm-1": 254, "part_pm_per_V": 0.87, "kinetic_energy": "56% on O and 39% on Ti"}]}, "r_pm_per_V": {"r41": 6.77, "r22": 5.85, "r63": 4.0, "r43": 2.35, "r12": 2.31, "r61": 1.7, "r32": 1.7, "r52": 0.59}, "electrons_parts_pm_per_V": {"r41": 0.36, "r22": 0.97, "r63": 0.35, "r43": 0.21, "r12": 0.19, "r61": 0.22}, "ions_parts_pm_per_V": {"r41": 6.41, "r22": 4.89, "r63": 3.65, "r43": 2.14, "r12": 2.12, "r61": 1.48}, "refractive_indices_for_light_polarised": {"along b": 2.315, "at θ = 14° from z and φ = 0° from x": 2.47, "at θ = 76° from z and φ = 180° from x": 2.485}}, "structure": {"cell": {"a": 4.599, "b": 5.589, "c": 4.97, "beta": 90.49}, "sites": [["Ti", "1a", 0, 0, 0], ["Ti", "1b", 0, 0.658, 0.5], ["Ti", "1c", 0.5, 0.5131, 0], ["Sn", "1d", 0.5, 0.1578, 0.5], ["O", "2e", 0.2188, 0.9296, 0.6772], ["O", "2e", 0.2324, 0.7054, 0.175], ["O", "2e", 0.2651, 0.2091, 0.155], ["O", "2e", 0.2694, 0.4453, 0.6739]], "relaxed_in": "r²SCAN", "starting_structure": "a calculated one from the Alexandria database"}, "ground_state": {"method": "r²SCAN", "program": "dft", "energy_above_hull_meV_per_atom": 23, "magnetic_order": "none"}, "notes_on_the_results": {"notes": ["The electrons' response keeps r²SCAN's own gap, which is about 2.8 eV on its k-mesh, though a mesh can miss the band edges. The cell is clamped, as above its acoustic resonances, so the part that a piezoelectric strain adds is left out.", "The product n³r is largest for about the same light and field as r."]}, "run_times": {"this_property": ["r²SCAN DFPT Raman tensors and χ⁽²⁾ with their ground state (12 atoms, 48 k-points, 80-point k-mesh for the density and further k-points of its own for the field's response): 67 s on 16 vCPUs (Intel Xeon).", "r²SCAN DFPT Γ-point phonons, permittivity and Born charges with their ground state (12 atoms, 72 k-points, further k-points of its own for the field's response): 27 s on 16 vCPUs (AMD EPYC).", "Together these used 25 vCPU-minutes."]}}